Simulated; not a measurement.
{"kind": "a ferroelectric domain wall's energy and its barrier to moving", "material": "Hf₀.₅Zr₀.₅O₂ (ordered, in planes that alternate along c)", "phase": "the polar orthorhombic phase (Pca2₁), with its long axis a, its polar and spacer layers of oxygen stacked along b, and its polar axis c. Its non-polar parent is taken as the cubic fluorite", "condition": "a bulk crystal strained across its polar axis, by −2% in both directions, with c relaxed, as in a film", "wall": "180° wall on (010), with the tetragonal pattern kept and the polar layers shifted by half a cell", "domains": "B is A under the operation (a,−b,−c) about a cation's site of the cubic fluorite. The tetragonal pattern is the oxygen columns' alternating shift along a.", "route": "As the wall moves, each oxygen stays within its own tetrahedron of cations.", "method": "Plane-wave PAW DFT at 0 K, with no applied field and no zero-point energy, in our DFT code, whose builds are named with the runs below. The main method is r²SCAN+rVV10, on whose forces the structures were relaxed. The periodic cell has 132 sites and two walls, and is 54 Å long. Its first two vectors are the single domain's, and its third was free, under that domain's own stress, so that the energies are enthalpies. The two domains were joined at a plane and relaxed, from 1 start. The learned potential PET-MAD then relaxed 15 shaken or shifted copies of one wall, and DFT tried 2 of the other forms that it found. The step is a climbing elastic band of 7 images, on which one wall moves by 4.94 Å to its next like place, everywhere at once. PET-MAD relaxed 6 starting paths, and DFT 1 of them, with steps that the potential proposed. For those starts and steps, a rough term for long-range electric fields was added to the potential. All that was done again in r²SCAN and PBEsol, each from its own relaxed crystal. The values in LDA and HSE06 are single points on the main method's structures, stretched to each one's own lattice, which tend to agree better than separate relaxations would. Our DFT code's energies are on a 4×4×1 k-mesh through Γ, where the relaxations had it shifted, at a cutoff of 540 eV (510 in HSE06). Its search for lower electronic states was on for each of those points, which were closed shells, without spin. A real wall moves far more easily, by small nuclei and with the help of heat.", "numerical_checks": "In a few early wurtzites and PbTiO₃, VASP's wall energies and barriers on the same structures lay within 3% of these. In 19 walls a search three times as wide changed no energy by over 0.1%, and lowered no barrier by over 3.4 mJ/m² (7%). In short cells of 17 wurtzites and PbTiO₃ the RPA's wall energies lay 3 to 14% over r²SCAN's, and its barriers within 9%. In AgI, CuI and CuBr its energies were 25 to 290% higher, and its barriers up to 41%. In nine fluorites its energies lay within 3%, but for the Pbca wall's, which were about 10 mJ/m² (35 to 71%) lower, and its barriers were up to 54% higher. In longer cells GaN's values moved by under 1%, and the energy and barrier of PbTiO₃'s 90° wall by 1.5 and 11%.", "series": ["The 180° wall on (010), with the tetragonal pattern kept and the polar layers shifted by half a cell, moving so that each oxygen stays within its own tetrahedron of cations, in bulk Hf₀.₅Zr₀.₅O₂ (ordered, in planes that alternate along c) that is strained across its polar axis, changing the biaxial strain"], "lab_check": "No measured wall energy, barrier or binding energy was found for HfO₂ or ZrO₂, so these values are unchecked. Of the first twelve 180° walls calculated in Hf₀.₅Zr₀.₅O₂, the main method's lowest is the one that is locally Pbca, which is the one that has been imaged (PMC8814215). That is a weak test, since earlier calculations agree. A preprint's line scans find more La at two of HfO₂'s walls than in the domains (arXiv:2603.15041), and our mark, set beforehand, was that La paired with a vacancy binds by over 0.05 eV at more than half of the walls. It does so at four of the six that were calculated, one of them by only 0.07 eV, and the other two give no binding, since the vacancy hops. That too is weak, as it tests only a sign, and our rule for telling a hop was settled after those runs.", "wall_energy_mJ_per_m2": {"r²SCAN+rVV10": 382.7, "r²SCAN": 366.4, "PBEsol": 352.1, "LDA": 356.4, "HSE06": 346.3}, "barrier_to_one_step_mJ_per_m2": {"r²SCAN+rVV10": 77.4, "r²SCAN": 85.9, "PBEsol": 71.0, "LDA": 50.7, "HSE06": 75.9}, "agreement": "The methods agree on the sign of the wall's energy, and span 10% of the largest value. The methods agree on the sign of the barrier, and span 41% of the largest value.", "frame": "The wall lies in the xy plane, with the domain A above it and B below, and a step moves it upwards, so that B grows. From the non-polar parent, A's cations are shifted against its anions towards +x, and B's towards −x, and at a 90° wall both towards +z as well. A row is a line of atoms along x.", "in_r²SCAN+rVV10": {"single_domain": {"lattice_Å": {"a": 5.146, "b": 4.938, "c": 5.132}, "tensile_stress_GPa": {"a": -10.6, "b": -10.0, "c": 0.0}, "change_of_polarisation_as_the_wall_passes_by_Berry_phases_µC_per_cm2": 120.7}, "expansion_across_the_wall_pm": 9, "offset_of_A's_cation_lattice_from_B's_along_x_and_y_pm": [-1, 0], "rows_across_the_wall": {"columns": "element, height above the wall (Å), shift along x (Å) from the middle of its four cations in the cubic parent", "rows": ["O -8.6 0.588", "O -8.6 0.594", "O -6.2 0.010", "O -6.2 0.008", "O -3.7 0.457", "O -3.7 0.535", "O -1.2 0.068", "O -1.2 -0.046", "O 1.2 -0.068", "O 1.2 0.046", "O 3.7 -0.457", "O 3.7 -0.535", "O 6.2 -0.010", "O 6.2 -0.008", "O 8.6 -0.589", "O 8.6 -0.596"]}, "bonds_and_charges": {"about": "An ion's neighbours are the counter-ions within 1.27 times the mean of its three shortest bonds.", "in_a_domain": {"Hf": {"ions_by_number_of_neighbours": {"7": 2}, "shortest_mean_longest_bond_Å": [2.013, 2.126, 2.203], "least_and_most_Bader_charge": [2.72, 2.72]}, "Zr": {"ions_by_number_of_neighbours": {"7": 2}, "shortest_mean_longest_bond_Å": [2.013, 2.142, 2.218], "least_and_most_Bader_charge": [2.69, 2.69]}, "O": {"least_and_most_Bader_charge": [-1.36, -1.34]}}, "within_2.9_Å_of_the_wall": {"Hf": {"ions_by_number_of_neighbours": {"7": 2, "8": 1}, "shortest_mean_longest_bond_Å": [2.017, 2.159, 2.359], "least_and_most_Bader_charge": [2.73, 2.73]}, "Zr": {"ions_by_number_of_neighbours": {"7": 2, "8": 1}, "shortest_mean_longest_bond_Å": [2.013, 2.175, 2.361], "least_and_most_Bader_charge": [2.69, 2.7]}, "O": {"least_and_most_Bader_charge": [-1.38, -1.35]}}, "the_same_at_the_top_of_the_step": {"O": {"least_and_most_Bader_charge": [-1.37, -1.34]}, "Hf": {"ions_by_number_of_neighbours": {"8": 2}, "shortest_mean_longest_bond_Å": [2.044, 2.206, 2.483], "least_and_most_Bader_charge": [2.73, 2.74]}, "Zr": {"ions_by_number_of_neighbours": {"8": 2}, "shortest_mean_longest_bond_Å": [2.052, 2.214, 2.46], "least_and_most_Bader_charge": [2.69, 2.71]}}}, "step": {"wall's_area_in_the_cell_Å2": 26.4, "images'_energies_meV": [0, 38, 99, 127, 127, 128, 98, 39, 0], "share_of_the_step's_dipole_by_formal_charges": [0.0, 0.12, 0.25, 0.41, 0.51, 0.59, 0.76, 0.89, 1.0], "furthest_move": "O, by 0.83 Å", "order": "The cell's 4 moving rows go one after another.", "field_that_would_tilt_every_image_below_the_start_to_first_order_MV_per_cm": 4.0}}, "in_r²SCAN": {"lattice_Å": {"a": 5.16, "b": 4.95, "c": 5.144}, "tensile_stress_GPa": {"a": -10.2, "b": -9.9, "c": 0.0}, "change_of_polarisation_as_the_wall_passes_by_Berry_phases_µC_per_cm2": 117.6}, "in_PBEsol": {"lattice_Å": {"a": 5.137, "b": 4.933, "c": 5.126}, "tensile_stress_GPa": {"a": -10.1, "b": -9.5, "c": 0.0}, "change_of_polarisation_as_the_wall_passes_by_Berry_phases_µC_per_cm2": 121.3}, "band_edges": {"about": "On the k-mesh, with the potentials lined up in the middles of the domains.", "r²SCAN+rVV10": {"gap_of_a_single_domain_eV": 4.52, "gap_of_the_cell_with_walls_eV": 4.459, "shifts_of_its_valence_and_conduction_edges_eV": [0.07, 0.01]}, "HSE06": {"gap_of_a_single_domain_eV": 5.643, "gap_of_the_cell_with_walls_eV": 5.574, "shifts_of_its_valence_and_conduction_edges_eV": [0.08, 0.01]}}, "structure_in_r²SCAN+rVV10": {"about": "The atoms within 5.5 Å of the plane where the domains were joined, in Å.", "cell": [[5.132, 0.0, 0.0], [0.0, 5.146, 0.0], [0.0, -0.001, 54.5]], "atoms": ["Hf 0.000 0.153 -5.061", "Zr 2.568 2.418 -5.050", "O 1.774 0.700 -4.045", "O 4.346 1.810 -4.006", "O 1.851 3.257 -3.395", "O 4.425 4.400 -3.424", "Hf 0.068 2.694 -2.408", "Zr 2.646 -0.112 -2.423", "O 1.380 1.441 -1.303", "O 3.961 1.140 -1.296", "O 1.266 4.085 -1.183", "O 3.848 3.649 -1.172", "Hf 0.000 0.048 0.008", "Zr 2.566 2.527 0.008", "O 1.170 1.140 1.312", "O 3.751 1.440 1.319", "O 1.284 3.649 1.188", "O 3.865 4.085 1.200", "Hf -0.069 2.694 2.424", "Zr 2.485 -0.112 2.439", "O 0.785 1.810 4.023", "O 3.357 0.700 4.062", "O 0.707 4.400 3.441", "O 3.280 3.256 3.411", "Hf 0.000 0.153 5.078", "Zr 2.564 2.418 5.066"]}, "run_times": ["r²SCAN+rVV10 relaxation of the unit cell in our DFT code, with starts or steps proposed by the learned potential PET-MAD, and its Berry phases, 2 runs (12 atoms): 55 to 97 s each on 8 vCPUs (AMD EPYC).", "r²SCAN+rVV10 relaxations and elastic bands of a clean wall in our DFT code, with starts or steps proposed by the learned potential PET-MAD and a rough term for long-range fields (132 atoms): 4,204 s on 16 vCPUs (AMD EPYC).", "r²SCAN+rVV10 single points in our DFT code, with a search for lower electronic states (132 atoms): 915 s on 16 vCPUs (AMD EPYC).", "LDA relaxation of the unit cell in our DFT code, with starts or steps proposed by the learned potential PET-MAD, and its Berry phases, 2 runs (12 atoms): 55 to 111 s each on 8 vCPUs (AMD EPYC).", "LDA single points in our DFT code, with a search for lower electronic states (132 atoms): 270 s on 16 vCPUs (AMD EPYC).", "HSE06 relaxation of the unit cell in our DFT code, with starts or steps proposed by the learned potential PET-MAD, 2 runs (12 atoms): 60 to 75 s each on 8 vCPUs (AMD EPYC).", "HSE06 single points in our DFT code, with a search for lower electronic states (132 atoms): 130 s on one H200.", "r²SCAN relaxation of the unit cell in our DFT code, with starts or steps proposed by the learned potential PET-MAD, and its Berry phases, 2 runs (12 atoms): 61 to 68 s each on 8 vCPUs (AMD EPYC).", "r²SCAN relaxations and elastic bands of a clean wall in our DFT code, with starts or steps proposed by the learned potential PET-MAD and a rough term for long-range fields (132 atoms): 4,568 s on 16 vCPUs (AMD EPYC).", "r²SCAN single points in our DFT code, with a search for lower electronic states (132 atoms): 1,078 s on 16 vCPUs (AMD EPYC).", "PBEsol relaxation of the unit cell in our DFT code, with starts or steps proposed by the learned potential PET-MAD, and its Berry phases, 2 runs (12 atoms): 62 to 100 s each on 8 vCPUs (AMD EPYC).", "PBEsol relaxations and elastic bands of a clean wall in our DFT code, with starts or steps proposed by the learned potential PET-MAD and a rough term for long-range fields (132 atoms): 6,026 s on 16 vCPUs (AMD EPYC).", "PBEsol elastic band in our DFT code, repeated with more images, with starts or steps proposed by the learned potential PET-MAD, 2 runs (132 atoms): 1,693 to 3,313 s each on 16 vCPUs (AMD EPYC).", "PBEsol single points in our DFT code, with a search for lower electronic states (132 atoms): 392 s on 16 vCPUs (AMD EPYC)."]}